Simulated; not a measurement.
{"formula": "AgAlSiSe4", "space_group": "I-4", "property": "spin–orbit splittings at the band edges", "method": {"name": "r²SCAN with spin–orbit coupling", "program": "dft", "known_error": "In our tests on 11 semiconductors with no atom heavier than tellurium, r²SCAN's split-off energies were typically 5% under the measured ones (in Carrier and Wei, arXiv:cond-mat/0403409), while its gaps are usually too narrow, and its spin splittings have had only one test against measurement (Sakano et al., arXiv:1205.3005)."}, "notes": ["The bands, and so the gap, were made self-consistent with spin–orbit coupling, with no atom moved.", "Coordinates of k are in the reciprocal axes of the conventional cell.", "The remaining notes are on the crystal's structure and ground state.", "r²SCAN+rVV10 puts Cu's and Ag's filled d levels too high, so such a compound's gap is typically 0.6 to 1.1 eV too narrow, and can close."], "structure": {"cell": {"a": 5.766, "c": 10.184}, "sites": [["Ag", "2a", 0, 0, 0], ["Al", "2c", 0, 0.5, 0.25], ["Si", "2b", 0, 0, 0.5], ["Se", "8g", 0.2166, 0.2304, 0.6354]], "relaxed_in": "r²SCAN+rVV10", "starting_structure": "a guess, made by putting other elements into a structure that a learned potential had relaxed, and scaling its cell"}, "values": {"r²SCAN_gap_without_the_coupling_eV": 2.4, "r²SCAN_gap_with_the_coupling_eV": 2.39, "valence_top_at": "near k = (0.04, 0.65, 0.02)", "conduction_bottom_at": "Γ", "valence_spin_splitting_meV": 22, "conduction_spin_splitting_meV": 0, "conduction_spin_splitting_coefficient_α_eV_Å": "under 0.05"}, "ground_state": {"method": "r²SCAN+rVV10", "program": "dft", "energy_above_hull_meV_per_atom": 0, "magnetic_order": "none"}, "notes_on_the_results": {"notes": ["Without the coupling, neither edge is a threefold level that lies clear of the other bands, so no split-off energy is given.", "Spins at the valence edge: the band's two branches lie 22 meV apart. The edge is a valley away from the k-points at which time reversal makes them meet, so it has no linear coefficient. Of such points the band comes nearest to the edge at the zone-boundary point k = (0.5, 0, 0.5), 229 meV lower, near which its branches part by 2αk, with α of 0.28 eV Å roughly along [3 0 1], 0.06 along [1 1 −2], and next to nothing at right angles to both.", "Spins at the conduction edge: the band's two branches lie within 1 meV of each other. Near Γ they have no splitting that is linear in k, or one with a coefficient under 0.05 eV Å. The fit gives about 0.006, which is too small to be resolved here."]}, "run_times": {"this_property": ["r²SCAN single point, 2 runs (7 atoms): 13 s (245 k-points) and 14 s (4×4×4 k-mesh) on 4 vCPUs (AMD EPYC).", "r²SCAN single point with band energies, 2 runs (7 atoms, 4×4×4 k-mesh): 12 s (bands at 19 k-points) and 20 s (bands at 63 k-points) on 4 vCPUs (AMD EPYC).", "r²SCAN+SOC single point with band energies (7 atoms, 4×4×4 k-mesh, with a search for the band edges over many further k-points): 15 s on 16 vCPUs (AMD EPYC).", "Together these used 7.9 vCPU-minutes."]}}